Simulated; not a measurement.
{"fragment": "C2H4", "formula": "C2H4", "face": "CsCl-type RuSi(110)", "about": "Part of a network of reactions for the thermal atomic layer deposition of RuSi on itself. The slab was cut from the crystal at rev-vdW-DF2's lattice (a = 2.931 Å), and is 6.3 Å thick, with its lowest 50% of atoms held and Ru and Si outermost. In rev-vdW-DF2 it had the lowest surface energy of 8 endings of 5 low-index faces that aren't polar, each in its smallest cell, at chemical potentials midway between those of the film's equilibria with its two neighbouring solids. In rev-vdW-DF2's tests of this slab with Cl, CO and an adatom, a finer k-mesh than the energies' moved an energy of adsorption by up to 0.03 eV (1.5%), a wider cell (where the site was the same) by 0.02 eV (1.1%), and more held layers by 0.04 eV (2.2%), where the percentages are of those energies' mean size. The film is taken to be this form of the crystal, though it may grow in another, or be amorphous.", "method": "Plane-wave PAW DFT. rev-vdW-DF2 made the structures and vibrations, from starts that learned potentials proposed, and r²SCAN+rVV10, optB88-vdW and RPBE are single points on those structures. optB88-vdW is close kin to rev-vdW-DF2, so their agreement shows little, and RPBE has no dispersion, so it binds large fragments too weakly. A star marks what is adsorbed. Each fragment is alone in its cell on a clean face, where a film that grows is crowded and rough. Energies are electronic, with no zero-point energy unless they say so. The slab is Ru32Si32, with its lowest 32 atoms held, in a cell of 0.97 nm² by 22.5 Å, with a dipole correction. Its k-mesh is 2×2 shifted for structures and 3×3 for energies, which are extrapolated from a Gaussian smearing of 0.2 eV. Each energy had a search for lower electronic states. rev-vdW-DF2's also tested for a magnet, and the other methods have spin only where it found one. Free molecules and solids were relaxed in rev-vdW-DF2 too, in cells and meshes of their own, and each method has one cutoff for them and the slab. Atoms count as bonded within 1.22 times the sum of their covalent radii plus 0.1 Å, and hollows of different stacking aren't told apart. Wavenumbers are with the slab held still, so by the reduced mass the stretch of a bond to one of its atoms is too low, by up to about half where that atom is much the lighter.", "search": "The learned potential PET-MAD relaxed 40 starts, which were made by docking it at random sites. It then tried 16 changes to the lowest. Another learned potential relaxed 96 more starts. DFT relaxed 2 of the proposed structures.", "known_errors": ["Against 9 binding energies of H, O and small molecules on Ru, Rh and Ir, derived from measurements, the mean absolute error was 0.33 eV (29% of the mean size) in rev-vdW-DF2, 0.49 (43%) in r²SCAN+rVV10, 0.33 (29%) in optB88-vdW and 0.29 (25%) in RPBE. In rev-vdW-DF2, all of them were too strong. RPBE's error is mostly that of NH₃ and two alkanes, which it binds too weakly or not at all. In rev-vdW-DF2, 7 differences between them of over 0.2 eV (0.61 on average) were 25% off, and 100% had the right sign. So rev-vdW-DF2 missed our pass mark (0.2 eV and 25%, with differences under 50% off and 85% right in sign). Trends between faces are barely tested. No measured case had a halogen, a precursor or a large ligand, or was on Mo or a compound.", "A random 75 early fragments were searched again, about three times as hard and from another seed. In rev-vdW-DF2 that found a state over 0.1 eV lower (3% of a mean formation energy) in 6 of them, by at most 0.8 eV. The larger ones among them had had about 50 to 65 starts on PET-MAD, where later ones have 112."], "adsorption_energy_eV": {"reaction": "C2H4(g) → C2H4*", "rev-vdW-DF2": -0.98, "r²SCAN+rVV10": -1.08, "optB88-vdW": -0.92, "RPBE": -0.29, "range": "0.79 eV, 97% of their mean size (0.16 eV without RPBE)", "signs": "agree"}, "formation_energy_eV": {"reaction": "2 CH4(g) → C2H4* + 2 H2(g)", "rev-vdW-DF2": 1.38, "r²SCAN+rVV10": 1.53, "optB88-vdW": 1.39, "RPBE": 2.14, "range": "0.76 eV, 47% of their mean size (0.15 eV without RPBE)", "signs": "agree"}, "desorption": {"about": "Whole, by detailed balance with an ideal gas, assuming that every collision sticks with no barrier, on 15 sites a nm². It may react sooner. The adsorbate's atoms vibrate harmonically on a rigid slab, with imaginary modes and those under 50 cm⁻¹ raised to that, which understates the entropy of what is loosely bound.", "°C": [200, 300, 400], "rev-vdW-DF2_zero_point_change_on_adsorbing_eV": 0.07, "free_energy_of_adsorption_at_10_Pa_eV": {"rev-vdW-DF2": [0.24, 0.48, 0.72], "r²SCAN+rVV10": [0.13, 0.37, 0.61], "optB88-vdW": [0.29, 0.53, 0.77]}, "log10_rate_constant_per_s": {"rev-vdW-DF2": [6.7, 8.3, 9.5], "r²SCAN+rVV10": [5.6, 7.4, 8.7], "optB88-vdW": [7.3, 8.8, 9.9], "range": [1.7, 1.4, 1.2]}, "unbound_at_this_structure_or_too_weakly_bound_for_a_rate_in": ["RPBE"]}, "in_rev-vdW-DF2": {"bonded": "C to 1 Ru (×2)", "bonds_to_the_slab_Å": {"C1–Ru(s)": [2.28], "C4–Ru(s)": [2.28]}, "own_bonds_Å": {"C1–H2": 1.09, "C1–H3": 1.09, "C1–C4": 1.4, "C4–H5": 1.09, "C4–H6": 1.09}, "bader_charge_e": -0.1, "bader_charges_e": {"C1": -0.12, "H2": 0.04, "H3": 0.04, "C4": -0.12, "H5": 0.04, "H6": 0.04}, "work_function_eV": {"clean": 5.14, "with_it": 4.7}, "d_band_centre_of_the_bonded_atoms_when_clean_eV": -1.33, "largest_move_of_a_slab_atom_Å": 0.22, "wavenumbers_cm-1": "84 112 116 286 416 671 819 896 926 952 1186 1205 1411 1482 3017 3018 3089 3111", "structure_Å": "C1 0.00 0.00 2.24; H2 -0.71 -0.81 2.46; H3 1.04 -0.23 2.47; C4 -0.45 1.33 2.24; H5 -1.49 1.55 2.47; H6 0.26 2.13 2.46; Ru(s) -0.23 0.66 0.07"}, "run_times": ["a search for a fragment's poses with the learned potential PET-MAD (70 atoms): 147 s on 16 vCPUs (AMD EPYC).", "relaxations with a learned potential, and not DFT (70 atoms): 5 s on one shared H100.", "rev-vdW-DF2 relaxation of a slab, 3 runs (64 to 70 atoms): 22 to 115 s each on 16 vCPUs (AMD EPYC).", "rev-vdW-DF2 single point on a slab, with a search for lower electronic states, 3 runs (64 to 70 atoms): 13 to 246 s each on 16 vCPUs (AMD EPYC).", "r²SCAN+rVV10 single point on a slab, with a search for lower electronic states, 2 runs (64 to 70 atoms): 57 to 106 s each on 16 vCPUs (AMD EPYC).", "optB88-vdW single point on a slab, with a search for lower electronic states, 2 runs (64 to 70 atoms): 25 to 44 s each on 16 vCPUs (AMD EPYC).", "RPBE single point on a slab, with a search for lower electronic states, 2 runs (64 to 70 atoms): 15 to 32 s each on 16 vCPUs (AMD EPYC).", "rev-vdW-DF2 force constants of an adsorbate by finite differences in the DFT code (70 atoms): 414 s on 16 vCPUs (AMD EPYC)."]}